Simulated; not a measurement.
{"formula": "PdIrTe4", "space_group": "P2/m", "property": "optical response and colour of a metal", "method": {"name": "r²SCAN+rVV10", "program": "dft", "known_error": "In our tests on 21 metals, its reflectance near 633 nm missed the measured one by 4 percentage points in the median, but by 19 to 28 in copper, TiN and AuAl₂, and in an earlier test by 38 in VN."}, "notes": ["The spectrum is that of independent particles, without local fields or spin–orbit coupling. The free electrons' damping isn't calculated, but taken as 0.1 eV. The transitions between bands are smeared by 0.1 eV, and their lifetimes, which would smooth peaks and dips, are left out.", "A reflectance is a flat surface's at normal incidence, and the colour is that of its mirror reflection in daylight. They and ε are means over polarisations. The film is free-standing and has that mean ε, and the sunlight is AM1.5G. The sphere is far smaller than the wavelength, and a value for a range is a mean over photon energy.", "Local fields would change ε most for light polarised perpendicular to its layers.", "The lowest plasmon is taken as the first energy at which ε₁ rises through zero with an ε₂ under 2, or under 5 if that zero is sharp. The strongest peak of energy loss can lie far higher. Over 8 eV ε₁ often grazes zero, so the plasmon can be many eV wide, and another zero could have counted. Its energy hasn't been tested against measurement."], "structure": {"cell": {"a": 5.288, "b": 4.011, "c": 6.95, "beta": 91.17}, "sites": [["Pd", "1a", 0, 0, 0], ["Ir", "1f", 0, 0.5, 0.5], ["Te", "2m", 0.2611, 0, 0.3502], ["Te", "2n", 0.2495, 0.5, 0.8333]], "relaxed_in": "r²SCAN+rVV10", "starting_structure": "a guess, made by putting other elements into another crystal's structure, and relaxing or resizing it with learned potentials"}, "values": {"unscreened_plasma_energy_of_free_electrons_eV": 4.1, "least_unscreened_plasma_energy_over_polarisations_eV": 3.24, "polarisation_of_plasmon_and_onset": "in the direction in which the crystal conducts best", "lowest_plasmon_eV": 18.95, "interband_onset_eV": null, "reflectance_percent": {"450 nm": 53, "550 nm": 59, "633 nm": 60, "650 nm": 60}, "permittivity_at_633_nm": {"ε1": -2.8, "ε2": 25}, "interband_ε2": {"0.5 eV": 37, "0.75 eV": 39, "1 eV": 38, "1.25 eV": 28, "1.5 eV": 25, "2 eV": 24, "3 eV": 12, "5 eV": 5.5}, "plasmonic_quality_−ε1/ε2_at_633_nm": 0.11, "colour_CIELAB": {"L*": 81, "a*": -2, "b*": 5, "C*": 6}, "sunlight_absorbed_by_an_opaque_piece_percent": 41, "daylight_through_a_10_nm_film_percent": 22, "width_of_hyperbolic_range_eV": 0.0, "absorption_of_a_small_sphere_in_water_um2_per_um3": {"400 to 700 nm": 16, "700 to 1350 nm": 4.6}, "mean_interband_ε2_from_800_to_2500_nm": 34}, "ground_state": {"method": "r²SCAN+rVV10", "program": "dft", "energy_above_hull_meV_per_atom": 1, "magnetic_order": "none"}, "notes_on_the_results": {"notes": ["The free electrons' plasma energy is 4.10 eV (4.7 at 21° from c, 4.2 along b and 3.2 at 20° from a). The plasmon is given for light polarised in the direction in which the crystal conducts best. That polarisation's ε₁ first rises through zero at 5.28 eV, but with an ε₂ of 4.8 that is too damped to count as a plasmon. With such a loss a zero counts only if its width is under a fifth of its energy, and this one's width is 4.41 eV. The lowest zero that is sharp, or has little loss, is the plasmon at 18.95 eV.", "Up to 8 eV, the mean ε₂ of the transitions between bands has a local peak of 41 at 0.8 eV. For light polarised in the direction in which the crystal conducts best, the ε₂ of the transitions between bands is already over 1 at 0.3 eV, the lowest energy that is looked at, so no onset is given. A clear window, in which it stays under 1 just above the plasmon, is looked for only where the plasmon lies under 5 eV.", "At 633 nm, by axis, ε is −7.3 + 23i nearly perpendicular to the ab plane, −5.2 + 26i along b and 4.1 + 28i at 10° from a. Depending on the polarisation, the reflectance runs from 57 to 62%, a contrast of 4 points by the unrounded values.", "The absorption of a small sphere of it in water has no strong, clear peak between 0.5 and 5 eV, but rises to 80 μm² per μm³ by 5 eV. The sphere's plasmon needs ε₁ near −3.5 and a small ε₂.", "From 3.93 eV to 6.95 eV, ε₁ is negative for one polarisation and positive for another, and that is the widest of several such stretches. But to count as hyperbolic it has to be larger in size than ε₂ in both, and no such range is 0.05 eV wide. Within that stretch it comes nearest at 4.20 eV, where ε is −3.2 + 6.2i at 39° from c and 1.5 + 7.4i at 38° from a."]}, "run_times": {"this_property": ["r²SCAN+rVV10 single point with independent-particle optics (6 atoms, 384 k-points, 96-point k-mesh for the optics, 102 bands, k·p interpolation between the k-points): 92 s on 4 vCPUs (AMD EPYC)."]}}